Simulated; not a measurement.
{"formula": "Zr4GaN2", "space_group": "Cmcm", "property": "surface energy and work function", "of": {"face": "(0 0 1)", "terminations": ["ZrGa, with Zr at 1.68 Å beneath it as cut", "Zr, with N at 0.50 Å beneath it as cut"]}, "method": {"name": "r²SCAN on a slab", "program": "dft", "known_error": "In our r²SCAN tests, work functions were 0.2 eV too low on average and up to 0.7 (37 faces of 16 crystals), and five elements' mean surface energies within 21% of measurement; compounds' are untested."}, "notes": ["The surface stress is rough: in our test on one face of a metal, it went from 0.8 to 1.9 N/m with the mesh and the thickness.", "The cut breaks 26.4 Zr–Zr (3.14 to 3.47 Å), 15.9 Zr–Ga (2.78 to 3.15 Å) and 5.3 Zr–N (2.26 Å) bonds per nm², for the two new faces together.", "The slab's two sides differ, so its energy and stress are their means, and any pair of numbers is in the order of the terminations.", "The slab is bare and stoichiometric. A learned potential (PET-OMat) chose its cut and starting positions, from which r²SCAN relaxed it, with its middle held. A reconstruction may have been missed, and no other thickness was tried."], "values": {"mean_surface_energy_J_per_m2": 2.05, "work_function_eV": [3.94, 3.58], "mean_tensile_surface_stress_averaged_over_directions_N_per_m": 3.2, "outer_atoms_move_out_from_slab_middle_A": [{"Zr": -0.17, "Ga": 0.19}, {"Zr": -0.04}]}, "structure": {"cell": {"a": 3.389, "b": 11.165, "c": 11.583}, "sites": [["Zr", "4a", 0, 0, 0], ["Zr", "4c", 0, 0.4218, 0.25], ["Zr", "8f", 0, 0.2618, 0.6054], ["Ga", "4c", 0, 0.11, 0.25], ["N", "8f", 0, 0.3671, 0.062]], "relaxed_in": "r²SCAN", "starting_structure": "a calculated one from the Alexandria database", "slab": {"atoms": 14, "thickness_A": 11.6, "surface_cell": {"a": 3.39, "b": 5.83, "gamma": 73.1}}}, "ground_state": {"method": "r²SCAN", "program": "dft", "energy_above_hull_meV_per_atom": 35, "magnetic_order": "none"}, "run_times": {"this_property": ["The learned potential PET-OMat, first guess at the structure, which DFT may not use (14 atoms): 10 s on 4 vCPUs (AMD EPYC).", "The learned potential PET-OMat, screening and relaxations of candidate slabs, 3 runs (at most 112 atoms): from 35 s (1 face) to 7.0 min (14 faces) on 16 vCPUs (AMD EPYC), summing to 8.3 min.", "r²SCAN relaxation in a fixed cell, 2 runs (cell with vacuum, 7 steps): 4 s (14 atoms, 121 k-points) and 7 s (70 atoms, 20 k-points) on one H100 GPU.", "r²SCAN relaxation in a fixed cell (98 atoms, 16 k-points, cell with vacuum, 7 steps): 1.9 min on 16 vCPUs (AMD EPYC).", "r²SCAN single point, 4 runs: from 50 s (14 atoms, 1,536 k-points) to 83 s (70 atoms, 40 k-points, cell with vacuum) on 16 vCPUs (AMD EPYC), summing to 4.7 min.", "r²SCAN single point, 2 runs (14 atoms): 61 s (256 k-points, cell with vacuum) and 63 s (1,040 k-points) on 4 vCPUs.", "Together these used 4.1 vCPU-hours and 11 s of an H100.", "These runs were for 3 cuts of its faces together."]}}